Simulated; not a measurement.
{"formula": "TlBe2VF8", "space_group": "R-3", "property": "electric field gradients and quadrupole couplings", "method": {"name": "r²SCAN+U (U = 1 eV on V)", "program": "dft", "known_error": "In our tests on 74 crystals, none a known magnet or with a U, 83 quadrupole couplings lay typically 10% from the measured ones, but small ones can be far off, and in four salts with nearly degenerate d orbitals Fe's Mössbauer splittings were mostly 1.6 to 3 times too large."}, "notes": ["The gradients are for atoms at rest. Vzz is the tensor's principal value of largest size. A coupling is the size of eQVzz/h, for the isotope's tabulated quadrupole moment Q (Stone, IAEA, INDC(NDS)-0833, 2021). A site's number counts its element's sites in the structure's order.", "Spin–orbit coupling is left out, which can move the gradients at and beside Tl. In our tests it moved some heavy elements' by next to nothing, and Bi's in Bi₂Se₃ by over half.", "We haven't compared a gradient at Tl with measurement, so the known error doesn't cover it.", "The gradients are those of the magnetic state, whose order, uneven filling of the orbitals or slight distortion can give a site a gradient or an asymmetry that the structure's symmetry forbids. Where it makes a site's atoms differ, the largest is given. An NQR line leaves out the hyperfine field of that order, which would split it.", "The remaining notes are on the crystal's structure and ground state.", "In our tests on five chlorides and bromides, the gap in r²SCAN with a U was up to 1.5 eV too narrow. We have tested no fluoride, whose gap may be several eV too narrow.", "r²SCAN+U can choose the wrong magnetic order, or give one to a crystal that really has none."], "caution": "The crystal's structure or ground state is in some doubt; see the notes after the results.", "structure": {"cell": {"a": 4.817, "c": 24.227}, "sites": [["Tl", "3a", 0, 0, 0], ["Be", "6c", 0, 0, 0.2377], ["V", "3b", 0, 0, 0.5], ["F", "6c", 0, 0, 0.2991], ["F", "18f", 0.0138, 0.3813, 0.8806]], "relaxed_in": "r²SCAN+U (U = 1 eV on V)", "starting_structure": "a calculated one from the Alexandria database"}, "values": {"sites": {"Tl": {"Vzz_1e21_V_per_m2": 9.95, "asymmetry": 0.0}, "Be": {"Vzz_1e21_V_per_m2": -0.38, "asymmetry": 0.0, "isotope": "9Be", "quadrupole_coupling_size_MHz": 0.483, "highest_NQR_line_MHz": 0.242}, "V": {"Vzz_1e21_V_per_m2": 8.13, "asymmetry": 0.0, "Vzz_axis": "along c", "isotope": "51V", "quadrupole_coupling_size_MHz": 10.2, "highest_NQR_line_MHz": 2.19}, "F1": {"Vzz_1e21_V_per_m2": 4.74, "asymmetry": 0.0}, "F2": {"Vzz_1e21_V_per_m2": 9.06, "asymmetry": 0.19}}}, "ground_state": {"method": "r²SCAN+U", "program": "dft", "energy_above_hull_meV_per_atom": 17, "magnetic_order": "ferromagnetic", "kind_of_order_is_decided_in_this_method": false}, "notes_on_the_results": {"notes": ["By Löwdin's projections, V's d orbitals hold 3.03 electrons, and dxy + dx²−y² − (dxz + dyz)/2 − dz² is +0.56, with z along the axis of Vzz. These counts move charge from anions to cations, so they compare only between sites with like neighbours, and to about 0.03 electron. A positive imbalance makes Vzz more positive, but uneven p orbitals, which aren't counted, often outweigh it.", "The remaining notes are on the crystal's structure and ground state.", "The magnetic order is undecided, since the lowest states are too close to rank with confidence.", "The electrons with a U may settle in several states, and this is the lowest that a search found in this cell."]}, "run_times": {"this_property": ["r²SCAN+U single point with electric field gradients (12 atoms, 256 k-points, spin-polarised): 10 s on 16 vCPUs (Intel Xeon).", "r²SCAN+U single point (12 atoms, 256 k-points, spin-polarised): 9 s on 16 vCPUs (AMD EPYC).", "Together these used 5.1 vCPU-minutes."]}}